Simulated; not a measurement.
{"material": "amorphous SiO₂/largely crystalline HfO₂ with an oxide layer of 75% Zr and 25% Gd", "family": "dipole layers between amorphous silica and largely crystalline hafnia", "design": {"dopant": "Gd", "codopant": "Zr", "share": 75}, "added_cations_1e14_per_cm2": {"Gd": 1.81, "Zr": 5.44}, "method": "Learned potentials made this structure. NEP89 quenched the two films, and PET-MAD relaxed them, and then, with every mass set to 25 u, melted the middle of the stack at 5000 K, held it at 3200 K for 4.5 ps, cooled it to 1400 K in 9 ps and then to 100 K, and relaxed it. r²SCAN in VASP at 420 eV (PAW, Γ point, dipole correction) then relaxed it for up to 12 steps, towards 0.12 eV/Å. Atoms tagged 0 stayed where the potentials put them, and those tagged 2 moved as one body. A threshold shift is the vacuum step of a blank, which is the same stack with a layer of HfO₂, less this stack's. The learned potential is poor for open 4f shells, so it melted Y in place of Gd, and only the DFT relaxation tells the two apart. There Gd is trivalent, with its 4f electrons held in the core, so their levels are left out of the gap. Our DFT code has no PAW file of Eu, Gd or Yb with 4f in the core, so VASP calculated these cells. The undoped ones are our DFT code's.", "check_against_measurements": "This method missed its check: for six elements, differences between mean shifts were 0.32 V off, where 0.25 was allowed and predicting no change gives 0.44. That supports a large change's direction, and not its size. The other quantities are unchecked. Measured with Gd alone, in other stacks: about −0.35 V from a cap of unknown dose, though +0.11 V without the gate's silicon overlayer (Caraveo-Frescas et al., Applied Physics Letters, 2012). No measured shift was compared for Zr.", "limits": "There is no silicon channel, gate metal or fixed charge, and the layer was put at the interface by hand. The potentials have no explicit long-range electrostatics. PET-MAD's energies favour large dipoles more than r²SCAN's do, so it probably exaggerates differences between layers. The slab's free faces can set its gap. The melt's height is fixed by an assumed volume for each oxide, which the added thickness mostly repeats.", "note": "This is one small glass. Its step scatters from glass to glass by 0.6 to 1.2 V, depending on the layer, so only the mean of many is a prediction. A state's shares are of its weight inside VASP's PAW spheres, and another division would give other shares.", "zero_of_the_shifts": "The blank only adds HfO₂ to HfO₂, which should shift nothing, yet its vacuum step lies 0.26 ± 0.05 V from that of the stack with no layer, for an unknown cause. So the zero of these shifts is unsure by about that much, and those from the blank were mostly more negative than the measured ones. This layer's mean shift is negative from the blank and positive from the stack with no layer, so the calculation doesn't show which way it moves a threshold.", "threshold_shift_of_all_cells_V": {"mean": -0.094, "standard_error": 0.072, "cells": 128, "mean_from_the_stack_with_no_layer": 0.171}, "r2SCAN": {"vacuum_step_hafnia_less_silica_eV": -1.943, "slab_gap_eV": 3.488, "highest_filled_state_shares": {"O": 0.91, "Si": 0.01, "Hf": 0.0, "Zr": 0.02, "Gd": 0.06}, "lowest_empty_state_shares": {"O": 0.16, "Si": 0.0, "Hf": 0.83, "Zr": 0.0, "Gd": 0.0}, "threshold_shift_V": 0.889, "largest_force_left_eV_per_angstrom": 0.884, "dopants": {"Gd": {"effective_coordination_number": 4.23, "oxygen_bond_angstrom": 2.283, "share_of_its_oxygens_on_Si": 0.2, "share_of_its_oxygens_on_Hf": 0.8}, "Zr": {"effective_coordination_number": 4.72, "oxygen_bond_angstrom": 2.055, "share_of_its_oxygens_on_Si": 0.35, "share_of_its_oxygens_on_Hf": 0.62}}, "Si_O_Si_bridges": 41, "oxygens_on_one_Si": 14, "O_O_bonds": 0}, "structure_from_the_learned_potentials": {"cell_angstrom": [10.5, 10.5, 29.0], "elements": "O Si O O O Si Si Si Si O O Si O O Si O O Si O O O Si O O O O O Si Si Si O O O O O Si O Si O Si O O O Si Si O O O Si Si O O Si O Si O O O O O O Si O O Si O O O O O O Si Hf O O Hf O Hf O Hf O O Hf O Hf O O O O O Hf Hf Hf O O Hf O O O Hf O Hf O Hf O O O O Hf Hf Hf Hf O Hf O O O Hf O O O O O Hf O Hf O O O O Hf O O O O Hf O O O O O Hf O O O Zr Gd Zr Zr O Gd O O Zr Zr O O O O O Zr O O O O O O", "tags": "00010110100001111010110111100011010001011100000110011110100001100101011122221121112222111111222122112222111122111222211221212211111221112122221111111111111111111111111", "positions_angstrom": [[9.705, 2.914, 5.141], [5.353, 4.503, 6.552], [2.316, 9.972, 5.666], [6.365, 3.647, 10.587], [0.91, 6.389, 7.482], [9.752, 5.634, 15.241], [4.236, 1.349, 13.405], [0.956, 6.766, 5.882], [9.538, 5.877, 11.557], [6.154, 0.969, 7.747], [7.594, 1.298, 5.579], [10.492, 2.656, 8.292], [0.578, 3.699, 7.196], [7.567, 0.216, 11.335], [3.351, 2.341, 10.853], [1.671, 7.31, 9.889], [1.686, 9.908, 10.227], [9.18, 1.547, 5.918], [5.508, 10.083, 9.877], [6.654, 5.392, 6.173], [9.409, 2.028, 11.858], [2.094, 8.487, 10.931], [1.204, 1.643, 8.669], [1.39, 8.224, 12.401], [9.848, 10.099, 12.471], [3.447, 1.197, 11.984], [5.977, 5.051, 12.835], [7.882, 5.614, 7.178], [3.874, 9.891, 6.202], [2.011, 6.292, 8.667], [0.502, 5.152, 11.463], [6.456, 6.201, 9.883], [5.508, 2.968, 6.035], [3.581, 6.602, 13.246], [10.183, 0.298, 5.568], [0.75, 9.684, 6.131], [4.953, 0.424, 5.5], [7.775, 7.086, 9.446], [9.308, 1.839, 7.516], [1.031, 4.099, 10.336], [7.668, 8.6, 9.895], [1.786, 2.806, 10.908], [0.666, 5.363, 5.059], [6.073, 1.426, 6.182], [3.725, 6.947, 6.365], [9.153, 5.271, 6.334], [5.13, 4.514, 8.173], [2.056, 4.822, 9.314], [5.526, 3.722, 12.035], [10.303, 4.247, 5.875], [4.221, 5.457, 5.907], [10.183, 3.563, 9.588], [0.754, 0.106, 9.12], [9.801, 0.281, 9.859], [6.33, 4.65, 9.318], [3.804, 10.355, 7.767], [8.54, 4.813, 12.265], [2.442, 7.147, 5.429], [4.506, 8.368, 6.128], [0.769, 9.697, 7.765], [0.193, 8.203, 5.665], [6.671, 9.466, 10.828], [2.423, 4.408, 16.134], [7.91, 7.113, 7.829], [4.909, 0.551, 8.716], [3.657, 8.582, 11.244], [7.689, 4.542, 8.399], [4.088, 1.773, 9.498], [3.37, 6.848, 7.961], [4.573, 10.332, 13.842], [9.1, 6.392, 10.092], [9.164, 0.52, 11.346], [0.923, 6.525, 23.502], [0.914, 2.523, 21.934], [0.922, 5.048, 22.118], [4.42, 1.271, 23.515], [0.135, 2.536, 17.707], [10.327, 8.643, 13.613], [2.672, 5.375, 23.934], [2.175, 9.203, 16.894], [4.362, 3.848, 18.456], [6.318, 9.08, 20.1], [6.17, 3.934, 22.408], [6.172, 0.123, 23.941], [0.919, 1.268, 23.514], [7.918, 10.302, 22.12], [6.207, 3.728, 20.279], [2.748, 1.611, 19.759], [9.486, 3.567, 20.245], [3.396, 6.283, 19.717], [6.174, 5.071, 18.622], [4.489, 2.354, 19.765], [7.921, 6.524, 23.505], [4.417, 7.772, 21.927], [0.92, 10.303, 22.113], [9.949, 4.624, 18.607], [2.669, 2.565, 23.889], [7.916, 2.524, 21.929], [1.696, 7.209, 17.81], [1.887, 2.396, 15.899], [6.173, 7.814, 23.882], [7.92, 1.273, 23.513], [4.422, 10.299, 22.126], [2.67, 3.933, 22.413], [8.201, 5.893, 14.883], [0.122, 4.8, 14.108], [8.764, 0.747, 19.416], [7.845, 3.238, 17.978], [6.17, 9.186, 22.41], [9.67, 9.189, 22.399], [7.159, 10.138, 18.56], [9.004, 2.413, 16.43], [0.161, 6.985, 15.277], [4.421, 6.519, 23.509], [2.664, 7.817, 23.88], [9.663, 2.569, 23.89], [7.916, 7.774, 21.92], [0.91, 7.934, 19.684], [8.619, 8.714, 14.769], [9.672, 5.379, 23.932], [4.42, 5.048, 22.119], [8.574, 0.481, 16.806], [9.671, 7.82, 23.87], [4.416, 7.922, 19.781], [4.417, 2.52, 21.929], [2.669, 9.185, 22.405], [3.269, 8.148, 15.457], [0.116, 2.246, 15.004], [9.677, 8.799, 20.362], [6.244, 9.518, 16.937], [8.194, 7.327, 19.823], [9.672, 0.125, 23.93], [6.171, 5.373, 23.933], [2.642, 8.907, 20.315], [3.939, 8.77, 17.969], [7.867, 2.413, 19.84], [2.666, 0.122, 23.933], [8.067, 5.691, 18.553], [7.92, 5.052, 22.117], [0.923, 7.774, 21.916], [6.168, 2.565, 23.884], [9.669, 3.936, 22.413], [6.14, 6.581, 19.885], [6.075, 1.262, 19.241], [5.863, 7.535, 14.488], [9.409, 3.237, 13.372], [2.141, 6.005, 14.514], [4.377, 8.389, 13.07], [7.188, 6.552, 13.326], [0.607, 9.473, 18.258], [0.787, 1.062, 19.138], [6.258, 8.423, 12.048], [8.097, 2.891, 14.73], [2.814, 5.388, 18.014], [5.145, 8.011, 16.329], [2.221, 0.759, 17.038], [8.336, 8.43, 18.138], [9.258, 7.148, 12.569], [0.634, 9.473, 15.442], [10.083, 6.38, 19.712], [9.361, 9.182, 16.455], [1.411, 4.504, 18.939], [5.5, 2.391, 13.019], [5.095, 6.23, 17.323], [3.226, 2.046, 14.508], [4.024, 3.73, 11.405], [9.773, 4.697, 16.566]]}, "structure_after_r2SCAN": {"cell_angstrom": [10.5, 10.5, 29.0], "elements": "O Si O O O Si Si Si Si O O Si O O Si O O Si O O O Si O O O O O Si Si Si O O O O O Si O Si O Si O O O Si Si O O O Si Si O O Si O Si O O O O O O Si O O Si O O O O O O Si Hf O O Hf O Hf O Hf O O Hf O Hf O O O O O Hf Hf Hf O O Hf O O O Hf O Hf O Hf O O O O Hf Hf Hf Hf O Hf O O O Hf O O O O O Hf O Hf O O O O Hf O O O O Hf O O O O O Hf O O O Zr Gd Zr Zr O Gd O O Zr Zr O O O O O Zr O O O O O O", "tags": "00010110100001111010110111100011010001011100000110011110100001100101011122221121112222111111222122112222111122111222211221212211111221112122221111111111111111111111111", "positions_angstrom": [[9.705, 2.914, 5.141], [5.353, 4.503, 6.552], [2.316, 9.972, 5.666], [6.394, 3.675, 10.57], [0.91, 6.389, 7.482], [9.779, 5.866, 15.168], [4.38, 1.41, 13.425], [0.956, 6.766, 5.882], [9.596, 5.976, 11.529], [6.154, 0.969, 7.747], [7.594, 1.298, 5.579], [10.492, 2.656, 8.292], [0.578, 3.699, 7.196], [7.593, 0.257, 11.317], [3.382, 2.341, 10.89], [1.704, 7.295, 9.912], [1.602, 9.883, 10.255], [9.18, 1.547, 5.918], [5.534, 10.083, 9.856], [6.654, 5.392, 6.173], [9.366, 2.148, 11.82], [2.112, 8.488, 10.942], [1.204, 1.643, 8.669], [1.439, 8.139, 12.431], [9.989, 10.231, 12.31], [3.485, 1.232, 12.058], [6.007, 5.061, 12.827], [7.882, 5.614, 7.178], [3.874, 9.891, 6.202], [2.011, 6.292, 8.667], [0.515, 5.152, 11.447], [6.499, 6.227, 9.892], [5.508, 2.968, 6.035], [3.733, 6.657, 13.149], [10.183, 0.298, 5.568], [0.75, 9.684, 6.131], [4.953, 0.424, 5.5], [7.813, 7.12, 9.433], [9.308, 1.839, 7.516], [1.047, 4.095, 10.32], [7.735, 8.644, 9.858], [1.817, 2.821, 10.926], [0.666, 5.363, 5.059], [6.073, 1.426, 6.182], [3.725, 6.947, 6.365], [9.153, 5.271, 6.334], [5.13, 4.514, 8.173], [2.068, 4.818, 9.3], [5.584, 3.736, 12.016], [10.303, 4.247, 5.875], [4.221, 5.457, 5.907], [10.193, 3.565, 9.586], [0.738, 0.113, 9.11], [9.767, 0.389, 9.782], [6.337, 4.676, 9.309], [3.804, 10.355, 7.767], [8.561, 4.945, 12.239], [2.442, 7.147, 5.429], [4.506, 8.368, 6.128], [0.769, 9.697, 7.765], [0.193, 8.203, 5.665], [6.724, 9.503, 10.78], [2.619, 4.661, 16.006], [7.91, 7.113, 7.829], [4.909, 0.551, 8.716], [3.662, 8.695, 11.244], [7.689, 4.542, 8.399], [4.097, 1.753, 9.535], [3.37, 6.848, 7.961], [4.737, 10.409, 13.876], [9.159, 6.445, 10.055], [9.167, 0.649, 11.275], [1.254, 6.787, 23.325], [1.245, 2.785, 21.757], [1.253, 5.31, 21.941], [4.751, 1.533, 23.337], [0.431, 2.77, 17.536], [10.349, 8.813, 13.495], [3.003, 5.637, 23.757], [2.406, 9.443, 16.643], [4.673, 4.258, 18.402], [6.559, 9.402, 19.97], [6.501, 4.196, 22.231], [6.503, 0.385, 23.764], [1.25, 1.53, 23.337], [8.249, 10.564, 21.943], [6.549, 4.024, 20.125], [3.091, 1.976, 19.551], [9.808, 3.827, 20.087], [3.207, 6.889, 19.581], [6.494, 5.402, 18.496], [4.829, 2.673, 19.618], [8.252, 6.786, 23.328], [4.748, 8.034, 21.75], [1.251, 10.565, 21.936], [10.267, 4.86, 18.45], [3.0, 2.827, 23.711], [8.247, 2.786, 21.751], [1.993, 7.408, 17.392], [2.058, 2.663, 15.822], [6.504, 8.076, 23.705], [8.251, 1.535, 23.335], [4.752, 10.561, 21.948], [3.001, 4.195, 22.235], [8.222, 6.08, 14.835], [0.187, 5.126, 14.011], [9.054, 1.008, 19.295], [8.152, 3.479, 17.846], [6.501, 9.448, 22.233], [10.0, 9.451, 22.221], [7.452, 10.427, 18.443], [9.255, 2.634, 16.322], [0.068, 7.283, 15.289], [4.752, 6.781, 23.332], [2.995, 8.079, 23.702], [9.994, 2.831, 23.713], [8.247, 8.036, 21.742], [1.406, 8.057, 19.482], [8.745, 9.117, 14.705], [10.002, 5.641, 23.755], [4.751, 5.31, 21.942], [8.894, 0.698, 16.727], [10.002, 8.082, 23.692], [4.673, 8.248, 19.593], [4.748, 2.782, 21.752], [3.0, 9.447, 22.227], [3.523, 8.414, 15.233], [0.338, 2.497, 14.853], [10.092, 8.985, 20.204], [6.492, 9.847, 16.845], [8.603, 7.594, 19.691], [10.003, 0.387, 23.753], [6.502, 5.635, 23.756], [2.967, 9.352, 20.159], [4.132, 9.086, 17.789], [8.179, 2.684, 19.696], [2.997, 0.384, 23.756], [8.391, 5.953, 18.47], [8.251, 5.314, 21.94], [1.254, 8.036, 21.739], [6.498, 2.827, 23.706], [10.0, 4.198, 22.236], [6.372, 6.876, 19.744], [6.383, 1.562, 19.095], [6.006, 7.648, 14.412], [9.597, 3.408, 13.294], [2.216, 6.348, 14.483], [4.465, 8.478, 13.041], [7.208, 6.578, 13.193], [0.931, 9.575, 18.086], [1.14, 1.216, 18.987], [6.321, 8.438, 11.978], [8.295, 3.115, 14.665], [3.132, 5.659, 17.812], [5.4, 8.36, 16.2], [2.33, 0.98, 16.906], [8.562, 8.687, 18.044], [9.296, 7.276, 12.507], [0.866, 9.634, 15.224], [10.46, 6.627, 19.492], [9.646, 9.358, 16.365], [1.721, 4.749, 18.712], [5.644, 2.398, 12.967], [5.311, 6.62, 17.322], [3.441, 2.191, 14.528], [4.062, 3.732, 11.425], [9.933, 4.878, 16.446]]}, "run_times": ["melt and quench of 2 cells with the learned potential PET-MAD, 64 runs (167 atoms): 2,199 to 8,080 s each on 4 vCPUs (AMD EPYC, Intel Xeon).", "r²SCAN relaxation in VASP, 128 runs (167 atoms): 835 to 5,429 s each on 16 vCPUs (AMD EPYC, Intel Xeon).", "HSE06 single point in VASP, 4 runs (167 atoms): 1,705 to 3,071 s each on 16 vCPUs (AMD EPYC, Intel Xeon)."]}